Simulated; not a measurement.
{"fragment": "H", "formula": "H", "face": "hexagonal MoSi₂(10-11)", "about": "Part of a network of reactions for the thermal atomic layer deposition of MoSi2 on itself. The slab was cut from the crystal at rev-vdW-DF2's lattice (a = 4.612, c = 6.600 Å), and is 6.8 Å thick, with its lowest 45% of atoms held and Si outermost. In rev-vdW-DF2 it had the lowest surface energy, by only 0.7%, of 24 endings of 6 low-index faces that aren't polar, each in its smallest cell, at chemical potentials midway between those of the film's equilibria with its two neighbouring solids. In rev-vdW-DF2's tests of this slab with Cl, CO and an adatom, a finer k-mesh than the energies' moved an energy of adsorption by up to 0.02 eV (1.5%), a wider cell (where the site was the same) by 0.02 eV (1.3%), and more held layers by 0.03 eV (2.0%), where the percentages are of those energies' mean size. The solid MoSi2 of a cycle's reactions is the usual form, against which this one's static energy is +0.028 eV an atom in rev-vdW-DF2. The film is taken to be this form of the crystal, though it may grow in another, or be amorphous.", "method": "Plane-wave PAW DFT. rev-vdW-DF2 made the structures and vibrations, from starts that learned potentials proposed, and r²SCAN+rVV10, optB88-vdW and RPBE are single points on those structures. optB88-vdW is close kin to rev-vdW-DF2, so their agreement shows little, and RPBE has no dispersion, so it binds large fragments too weakly. A star marks what is adsorbed. Each fragment is alone in its cell on a clean face, where a film that grows is crowded and rough. Energies are electronic, with no zero-point energy unless they say so. The slab is Mo18Si42, with its lowest 27 atoms held, in a cell of 1.07 nm² by 22.5 Å, with a dipole correction. Its k-mesh is 2×2 shifted for structures and 3×3 for energies, which are extrapolated from a Gaussian smearing of 0.2 eV. Each energy had a search for lower electronic states. rev-vdW-DF2's also tested for a magnet, and the other methods have spin only where it found one. Free molecules and solids were relaxed in rev-vdW-DF2 too, in cells and meshes of their own, and each method has one cutoff for them and the slab. Atoms count as bonded within 1.22 times the sum of their covalent radii plus 0.1 Å, and hollows of different stacking aren't told apart. Wavenumbers are with the slab held still, so by the reduced mass the stretch of a bond to one of its atoms is too low, by up to about half where that atom is much the lighter.", "search": "The learned potential PET-MAD relaxed 32 starts, which were made by docking it at random sites. Another learned potential relaxed 48 more starts. DFT relaxed 4 of the proposed structures.", "known_errors": ["Against 9 binding energies of H, O and small molecules on Ru, Rh and Ir, derived from measurements, the mean absolute error was 0.33 eV (29% of the mean size) in rev-vdW-DF2, 0.49 (43%) in r²SCAN+rVV10, 0.33 (29%) in optB88-vdW and 0.29 (25%) in RPBE. In rev-vdW-DF2, all of them were too strong. RPBE's error is mostly that of NH₃ and two alkanes, which it binds too weakly or not at all. In rev-vdW-DF2, 7 differences between them of over 0.2 eV (0.61 on average) were 25% off, and 100% had the right sign. So rev-vdW-DF2 missed our pass mark (0.2 eV and 25%, with differences under 50% off and 85% right in sign). Trends between faces are barely tested. No measured case had a halogen, a precursor or a large ligand, or was on Mo or a compound.", "A random 75 early fragments were searched again, about three times as hard and from another seed. In rev-vdW-DF2 that found a state over 0.1 eV lower (3% of a mean formation energy) in 6 of them, by at most 0.8 eV. The larger ones among them had had about 50 to 65 starts on PET-MAD, where later ones have 112."], "formation_energy_eV": {"reaction": "0.5 H2(g) → H*", "rev-vdW-DF2": -0.44, "r²SCAN+rVV10": -0.56, "optB88-vdW": -0.43, "RPBE": -0.31, "range": "0.25 eV, 57% of their mean size (0.13 eV without RPBE)", "signs": "agree"}, "in_rev-vdW-DF2": {"bonded": "H to 1 Mo and 1 Si", "bonds_to_the_slab_Å": {"H1–Si(s)": [1.62], "H1–Mo(s)": [2.01]}, "bader_charge_e": -0.57, "work_function_eV": {"clean": 5.07, "with_it": 4.95}, "d_band_centre_of_the_bonded_atoms_when_clean_eV": -0.1, "largest_move_of_a_slab_atom_Å": 0.34, "wavenumbers_cm-1": "545 930 1433", "poses_and_their_eV_above_it_on_the_structures_mesh": [["H to 1 Mo and 1 Si", 0.0], ["H to 1 Si", 0.21], ["H to 1 Mo and 1 Si", 0.3], ["H to 2 Mo", 0.42]], "structure_Å": "H1 0.00 0.00 0.38; Mo(s) 0.88 0.86 -1.21; Si(s) -1.49 -0.55 0.04"}, "run_times": ["a search for a fragment's poses with the learned potential PET-MAD (61 atoms): 33 s on 16 vCPUs (AMD EPYC).", "relaxations with a learned potential, and not DFT (61 atoms): 3 s on one shared H100.", "rev-vdW-DF2 relaxation of a slab, 5 runs (60 to 61 atoms): 35 to 44 s each on 16 vCPUs (AMD EPYC, Intel Xeon).", "rev-vdW-DF2 single point on a slab, with a search for lower electronic states, 3 runs (60 to 61 atoms): 17 to 202 s each on 16 vCPUs (AMD EPYC).", "r²SCAN+rVV10 single point on a slab, with a search for lower electronic states, 2 runs (60 to 61 atoms): 61 to 241 s each on 16 vCPUs (AMD EPYC, Intel Xeon).", "optB88-vdW single point on a slab, with a search for lower electronic states, 2 runs (60 to 61 atoms): 26 to 101 s each on 16 vCPUs (AMD EPYC, Intel Xeon).", "RPBE single point on a slab, with a search for lower electronic states, 2 runs (60 to 61 atoms): 21 to 34 s each on 16 vCPUs (AMD EPYC, Intel Xeon).", "rev-vdW-DF2 force constants of an adsorbate by finite differences in the DFT code (61 atoms): 53 s on 16 vCPUs (Intel Xeon)."]}